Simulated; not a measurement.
{"step": "MoCp(CO)2(NO)* → MoCp(CO)(NO)* + CO*", "covered_by": "NH*, 8 in the cell, or 4.6 a nm²", "abbreviations": {"Cp": "cyclopentadienyl, C5H5"}, "face": "Mo(110)", "about": "Part of a network of reactions for the thermal atomic layer deposition of Mo on itself. The slab was cut from the crystal at rev-vdW-DF2's lattice (a = 3.149 Å), and is 6.7 Å thick, with its lowest 50% of atoms held. In rev-vdW-DF2's tests of this slab with Cl, CO and an adatom, a finer k-mesh than the energies' moved an energy of adsorption by up to 0.03 eV (1.5%), a wider cell (where the site was the same) by 0.02 eV (0.8%), and more held layers by 0.02 eV (0.9%), where the percentages are of those energies' mean size. ", "method": "Plane-wave PAW DFT in our DFT code. rev-vdW-DF2 made the structures and vibrations, from starts that learned potentials proposed, and r²SCAN+rVV10, optB88-vdW and RPBE are single points on those structures. optB88-vdW is close kin to rev-vdW-DF2, so their agreement shows little. RPBE has no dispersion, so it binds large fragments too weakly, to the slab and to each other. A star marks what is adsorbed. Energies are electronic, with no zero-point energy unless they say so. PET-MAD ran with D3 dispersion. The slab is Mo100, with its lowest 50 atoms held, in a cell of 1.75 nm² by 25 Å, with a dipole correction. Its k-mesh is 2×2 shifted for structures and 3×3 for energies, which are extrapolated from a Gaussian smearing of 0.2 eV. Each energy had a search for lower electronic states. rev-vdW-DF2's also tested for a magnet, and the other methods have spin only where it found one. In a bond or a structure the slab's atoms are marked (s) and the layer's (l), and z is from the slab's highest atom under the layer alone. Atoms count as bonded within 1.22 times the sum of their covalent radii plus 0.1 Å, and hollows of different stacking aren't told apart. Wavenumbers are with the slab held still, so by the reduced mass the stretch of a bond to one of its atoms is too low, by up to about half where that atom is much the lighter. The layer is held still too, so the stretch of a heavy atom's bond to one of its light atoms can be several times too low. The layer's copies are spectators, and whatever the equation names is added to them. Every structure has that same count, which stay whole on the slab but are arranged anew, and its energy is taken against the layer alone, as its own search arranged it, which needn't be the lowest way. What is added can squeeze the spectators into the rest of a small cell, which can cost more than on a wide face at this coverage. Only a metal atom that is added, bare or in a complex, may bond to spectators, and not if one of its ligands is their like. Any other bond to one counts as another species, and so as another step. Whether such a layer would form, or last at a process's temperature, isn't tested here. Each reactant and product is at its lowest found, in a cell of its own with the whole layer. But MoCp(CO)2(NO)* was sought by landing the free molecule, so a lower form may lie behind a barrier. A path may pass through such a form, and the values still count from the given one.", "the_layer_alone_in_rev-vdW-DF2": {"copies_by_their_bonds": {"N to 3 Mo": 6, "N to 4 Mo": 2}}, "search": "The learned potential PET-MAD began 18 scans and 40 guesses with the bonds half made, tried tops in 64 further arrangements of the spectators, and refined the lowest. DFT tried 1 of its lowest paths, and a lower one may exist. Moves between sites, of the spectators too, are taken to be faster than the step.", "known_errors": ["Against 15 barriers of small molecules on Ru, Rh, Ir and NiAl, derived from measurements (three are those of functionals that match molecular beams, one of them RPBE), the mean absolute error was 0.41 eV (46% of the mean size) in rev-vdW-DF2, 0.50 (55%) in r²SCAN+rVV10, 0.35 (39%) in optB88-vdW and 0.16 (18%) in RPBE. On average rev-vdW-DF2 put the 7 from the gas 0.56 eV (77%) too low, the 5 splittings on the surface 0.29 eV (31%) too low and the 3 recombinations 0.28 eV (22%) too high. In rev-vdW-DF2, 29 differences between them of over 0.2 eV (0.87 on average) were 58% off, and 86% had the right sign. So rev-vdW-DF2 missed our pass mark (0.2 eV and 25%, with differences under 50% off and 85% right in sign). RPBE met it. Trends between faces are barely tested. No measured case had a halogen, a precursor or a large ligand, or was on Mo or a silicide.", "In all 26 whole reactions that were checked against tabulated enthalpies (of metal halides, carbonyls and RuO₄), all four methods put the way from the gaseous precursor to the film too far uphill, by a mean 1.6 to 1.9 eV a molecule (47% to 57% of the mean size). Their spread doesn't show this error, and how it's shared among the steps is unknown.", "That check is of clean faces. Among spectators only two values were checked, water's binding among O on Ru and CO's barrier to burning among O on Rh (with 0.44 of a layer, against the measured 0.5), and the mean absolute error was 0.18 eV (20% of the mean size) in rev-vdW-DF2, 0.33 (37%) in r²SCAN+rVV10, 0.18 (21%) in optB88-vdW and 0.27 (30%) in RPBE. These are too few for a pass.", "A lower arrangement may exist. A fragment that is no step's reactant has seldom had such a start.", "Of 161 random states and tops on covered faces, a search twice as long from another seed found one lower by over 0.1 eV for 29 (18%), by 1.12 eV at most, and only a higher one for 25. It found one for 1 of the 2 that had none.", "In 14 random cases with no spin in the narrower cells, VASP's r²SCAN+rVV10 gave the saddles' heights over their two ends within 0.008 eV of this program's on average (1.0% of their mean size), and 0.04 eV at worst."], "outcome": "The top is a saddle that was converged on DFT's forces, with a negative curvature along its mode. DFT relaxations from its two sides gave the structures before and after it. Those could stop at 0.05 eV/Å, so either may be a shelf and no true minimum.", "top_above_the_reactants_eV": {"covered": {"rev-vdW-DF2": 0.44, "r²SCAN+rVV10": 0.45, "optB88-vdW": 0.45, "RPBE": 0.45, "range": "0.01 eV, 2% of their mean size (0.01 eV without RPBE)"}, "clean": {"rev-vdW-DF2": 0.55, "r²SCAN+rVV10": 0.54, "optB88-vdW": 0.53, "RPBE": 0.59}}, "top_above_the_free_molecule_eV": {"covered": {"rev-vdW-DF2": -4.93, "r²SCAN+rVV10": -5.57, "optB88-vdW": -4.75, "RPBE": -2.13, "range": "3.44 eV, 79% of their mean size (0.82 eV without RPBE)", "signs": "agree"}, "clean": {"rev-vdW-DF2": -5.59, "r²SCAN+rVV10": -6.23, "optB88-vdW": -5.42, "RPBE": -2.91}}, "rise_of_the_top_from_the_clean_face_eV": {"rev-vdW-DF2": 0.65, "r²SCAN+rVV10": 0.67, "optB88-vdW": 0.67, "RPBE": 0.79, "range": "0.14 eV, 20% of their mean size (0.02 eV without RPBE)", "signs": "agree"}, "entrance": "PET-MAD pressed the molecule through the layer onto the slab and lifted it off in several ways, and DFT relaxed only the highest point of the lowest one or two, with the height of its centre held and springs that keep its bonds from stretching far, which can raise it. A point whose layer then moved by over 0.8 Å is passed over, so the easiest way in may be lower. It lay 3.7 Å from the slab, and at -0.36 eV against the free molecule in rev-vdW-DF2. So no clear barrier over the gas was seen, but the potential may hide one further in. The layer moved by up to 0.3 Å in that relaxation, so a point further in may lie higher.", "rates": {"about": "By transition-state theory, at kT/h over the highest in free energy of the top and the two sides, with no tunnelling, diffusion or count of equivalent paths. Where two fragments meet, a constant is per site, and is to be multiplied by both coverages. The adsorbate's atoms vibrate harmonically on a rigid slab, with imaginary modes and those under 50 cm⁻¹ raised to that, which understates the entropy of what is loosely bound. They leave out the layer's own vibrations and the entropy of its arrangements. The products apart have no energy here, so no rise to them is counted.", "°C": [200, 300, 400], "forward": {"rev-vdW-DF2_zero_point_change_to_the_top_eV": -0.03, "rev-vdW-DF2_prefactor_over_the_top_at_300_°C_per_s": "8.9e+12", "log10_rate_constant_per_s": {"rev-vdW-DF2": [8.5, 9.3, 9.9], "r²SCAN+rVV10": [8.4, 9.2, 9.8], "optB88-vdW": [8.4, 9.2, 9.8], "RPBE": [8.4, 9.2, 9.8], "range": [0.1, 0.1, 0.1], "range_without_RPBE": [0.1, 0.1, 0.1]}}, "from_the_gas": {"about": "Of an ideal gas that is trapped at every collision, and then either leaves or takes this step, on 15 sites a nm². It assumes a free way to where the path begins, which may be a ready hole in the layer, so the real chance may be orders of magnitude lower.", "collisions_per_site_and_s_at_10_Pa": [5100.0, 4700.0, 4300.0], "log10_chance_per_collision_if_the_way_in_is_free": {"rev-vdW-DF2": [0.0, 0.0, 0.0], "r²SCAN+rVV10": [0.0, 0.0, 0.0], "optB88-vdW": [0.0, 0.0, 0.0], "RPBE": [0.0, 0.0, 0.0], "range": [0.0, 0.0, 0.0], "range_without_RPBE": [0.0, 0.0, 0.0]}}}, "in_rev-vdW-DF2": {"apart": {"MoCp(CO)2(NO)*": "Mo to 4 Mo; C to 3 Mo (×2); O to 2 Mo (×2); N to 3 Mo; O to 1 Mo"}, "along_the_path": {"before": {"eV_against_the_top_on_the_structures_mesh": -0.46, "parting_Mo1–C12_Å": 2.12, "bonded": "Mo to 4 Mo; C to 3 Mo (×2); O to 2 Mo (×2); N to 3 Mo; O to 1 Mo"}, "top": {"eV_against_the_top_on_the_structures_mesh": 0.0, "parting_Mo1–C12_Å": 2.68, "bonded": "Mo to 4 Mo; C to 4 Mo; O to 2 Mo (×2); C to 3 Mo; N to 3 Mo; O to 1 Mo"}, "after": {"eV_against_the_top_on_the_structures_mesh": -0.2, "parting_Mo1–C12_Å": 3.31, "bonded": "Mo to 4 Mo; C to 3 Mo (×2); O to 1 Mo (×2); O to 2 Mo; N to 3 Mo"}}, "at_the_top": {"bonds_to_the_slab_Å": {"Mo1–Mo(s)": [2.62, 2.81, 2.96, 3.18], "C12–Mo(s)": [1.99, 2.14, 2.52, 2.53], "O13–Mo(s)": [2.28, 2.38], "C14–Mo(s)": [2.21, 2.29, 2.31], "O15–Mo(s)": [2.18, 2.43], "N16–Mo(s)": [2.05, 2.14, 2.39], "O17–Mo(s)": [2.06]}, "own_bonds_Å": {"Mo1–C2": 2.37, "Mo1–C4": 2.36, "C2–C4": 1.42, "Mo1–C6": 2.33, "C4–C6": 1.43, "Mo1–C8": 2.33, "C6–C8": 1.43, "Mo1–C10": 2.34, "C2–C10": 1.43, "C8–C10": 1.42, "Mo1–C12": 2.68, "C12–O13": 1.31, "Mo1–C14": 2.03, "C14–O15": 1.33, "Mo1–N16": 2.08, "N16–O17": 1.39}, "bader_charge_e": -2.94, "bader_charges_e": {"Mo1": 1.1, "C2": -0.13, "C4": -0.12, "C6": -0.13, "C8": -0.11, "C10": -0.12, "C12": -0.09, "O13": -1.09, "C14": -0.14, "O15": -1.1, "N16": -0.72, "O17": -0.65}, "work_function_eV": {"the_layer_alone": 3.69, "with_it": 3.58}, "wavenumbers_cm-1": "136i 50 57 83 141 146 163 166 200 216 256 293 314 320 338 348 357 411 419 449 477 481 510 550 586 589 780 800 812 819 823 877 884 895 989 1001 1040 1052 1107 1137 1217 1243 1342 1353 1406 1417 3134 3138 3148 3152 3160", "to_the_nearest_spectators_Å": ["O17–N(l) 2.72", "N16–N(l) 2.86", "O13–N(l) 3.04"], "structure_Å": "Mo1 0.00 0.00 2.06; C2 -1.48 -0.36 3.87; H3 -2.55 -0.31 3.72; C4 -0.67 -1.53 3.73; H5 -1.02 -2.53 3.48; C6 0.69 -1.15 3.96; H7 1.55 -1.82 3.92; C8 0.72 0.24 4.26; H9 1.61 0.83 4.47; C10 -0.62 0.73 4.20; H11 -0.92 1.77 4.31; C12 0.60 -2.47 1.20; O13 0.80 -3.57 1.87; C14 1.91 0.16 1.39; O15 3.19 0.11 1.75; N16 -0.73 1.84 1.43; O17 -0.64 3.08 2.05; Mo(s) -2.16 1.25 0.09; Mo(s) -1.30 -1.34 -0.05; Mo(s) 0.64 1.32 -0.12; Mo(s) 1.42 -1.30 -0.19; Mo(s) -0.46 -3.90 0.00; Mo(s) 2.33 -3.92 0.08; Mo(s) 3.29 1.27 -0.10; Mo(s) 4.18 -1.32 0.04; Mo(s) -0.43 3.84 0.15; N(l) -0.03 5.60 1.22; N(l) -3.56 2.22 1.27; N(l) -1.92 -4.77 1.22"}}, "doubts": ["Some of these results are doubtful; see the notes after them."], "notes_on_the_results": {"doubts": ["In rev-vdW-DF2 4 of 6 starts of MoCp(CO)2(NO)* didn't stay as they were. The lowest of those became MoCpN(CO)2* + O*, 3.67 eV below the given state, which may be short-lived.", "In rev-vdW-DF2 2 of 4 starts of MoCp(CO)2(NO)* on the clean face didn't stay as they were. The lowest of those became MoCpN(CO)2* + O*, 3.82 eV below the given state, which may be short-lived.", "On PET-MAD 39 of 112 starts of MoCp(CO)2(NO)* on the clean face broke up, so it may split as it lands. Its state is only the lowest that stayed whole."]}, "run_times": ["a search for a fragment's layers with the learned potential PET-MAD (158 atoms): 1,638 s on 16 vCPUs (AMD EPYC).", "anneals by molecular dynamics, and relaxations with a learned potential, and not DFT (116 atoms): 90 s on one shared H100.", "relaxations with a learned potential, and not DFT (116 atoms): 1 s on one shared H100.", "rev-vdW-DF2 relaxation of a slab in our DFT code, 4 runs (116 atoms): 128 to 155 s each on 16 vCPUs (AMD EPYC).", "rev-vdW-DF2 single point on a slab in our DFT code, with a search for lower electronic states, 3 runs (116 atoms): 83 to 622 s each on 16 vCPUs (AMD EPYC).", "a search for a fragment's poses with the learned potential PET-MAD (117 atoms): 1,291 s on 16 vCPUs (AMD EPYC).", "a search for a step's saddles with the learned potential PET-MAD, 2 runs (117 to 133 atoms): 1,773 to 4,237 s each on 16 vCPUs (AMD EPYC, Intel Xeon).", "a search for a fragment's poses among spectators with the learned potential PET-MAD (133 atoms): 2,308 s on 16 vCPUs (AMD EPYC).", "rev-vdW-DF2 search for a saddle and its ends in our DFT code, with the learned potential PET-MAD choosing the steps (133 atoms): 1,463 s on 16 vCPUs (AMD EPYC).", "r²SCAN+rVV10 single point on a slab in our DFT code, with a search for lower electronic states, 2 runs (116 to 133 atoms): 378 to 386 s each on 16 vCPUs (AMD EPYC).", "optB88-vdW single point on a slab in our DFT code, with a search for lower electronic states, 2 runs (116 to 133 atoms): 137 to 144 s each on 16 vCPUs (AMD EPYC).", "RPBE single point on a slab in our DFT code, with a search for lower electronic states, 2 runs (116 to 133 atoms): 105 to 128 s each on 16 vCPUs (AMD EPYC).", "a run of our DFT code that needed more memory (133 atoms): 328 s on 16 vCPUs (AMD EPYC).", "rev-vdW-DF2 single point on a slab in our DFT code, with a search for lower electronic states (133 atoms): 284 s on 32 vCPUs (AMD EPYC).", "rev-vdW-DF2 force constants of an adsorbate by finite differences in our DFT code, 3 runs (133 atoms): 1,441 to 5,235 s each on 16 vCPUs (AMD EPYC, Intel Xeon)."]}